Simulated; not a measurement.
{"formula": "Bi3O2Se3", "space_group": "I4/mmm", "property": "relaxed structure and formation energy", "method": {"name": "r²SCAN+rVV10", "program": "dft", "known_error": "On layered crystals in our tests, it missed measured formation enthalpies by 0.08 eV per atom and volumes by 1.9% on average. Its competing phases and elements may have used any of our builds. Put on one zero, their energies agreed within 0.13 meV per atom in nine of ten, but about one magnetic run in fifty ended in another state."}, "notes": ["A learned potential took the relaxation's first steps, and DFT finished it. No distortion of lower symmetry was looked for, except any that an order of spins or orbitals brings, so the crystal may be unstable against one.", "The values with spin–orbit coupling rest on a further run, with no atom moved. All the others leave it out. In our tests on four compounds of Pb, formation energies lay 0.12 eV per atom below measured enthalpies on average without the coupling, and 0.03 below with it.", "The hull is built from a list of measured and predicted phases of these elements, in the same method. Most of those were relaxed by a learned potential and then loosely by DFT, which in a few left the potential's cell as it was.", "Without spin–orbit coupling, which lowers free atoms of Tl, Pb, Bi and Po, the cohesive energy is too high.", "A label such as Bi1 counts that element's sites, in the structure's order.", "The formation energy is relative to rhombohedral Bi, O₂ molecules and trigonal Se.", "Our list of phases has no other structure of this formula, so none was compared.", "Its two gaps alone don't show whether spin–orbit coupling has inverted the bands.", "Without spin–orbit coupling, the gap in r²SCAN+rVV10 of a compound of Pb, Bi or Po can be far wider than the real one, as it is in PbTe and Bi₂Te₃.", "With spin–orbit coupling a gap in r²SCAN+rVV10 is usually too narrow, unless the bands are inverted, so it needn't be nearer the real one than the gap without."], "caution": "Some of these results are doubtful; see the notes after them.", "values": {"formation_energy_eV_per_atom": -0.796, "energy_above_hull_meV_per_atom": 39, "cohesive_energy_eV_per_atom": 3.48, "band_gap_eV": 0.59, "gap_is_direct": false, "least_direct_gap_eV": 0.6, "density_g_per_cm3": 8.24, "volume_Å3_per_atom": 22.56, "magnetic_order": "none", "formation_energy_with_spin_orbit_eV_per_atom": -0.659, "band_gap_with_spin_orbit_eV": 0.13, "least_direct_gap_with_spin_orbit_eV": 0.13, "dimensions_of_bonding": 2, "is_polar": false, "nearest_neighbours_Å": {"Se–Se": 2.34, "Bi–O": 2.36, "Bi–Se": 2.64}, "neighbours": {"Bi1 and Bi3": "4 O at 2.36 Å and 4 Se at 3.18 to 3.20 Å", "Bi2": "6 Se (1 at 2.64, 4 at 2.90 and 1 at 3.47 Å)", "O": "4 Bi at 2.36 Å", "Se1": "5 Bi (1 at 2.64 and 4 at 3.20 Å)", "Se2": "5 Bi (4 at 2.90 and 1 at 3.47 Å)", "Se3": "1 Se at 2.34 Å and 4 Bi at 3.18 Å"}, "shortest_distances_of_other_pairs_Å": {"Bi–Bi": 3.76}, "lowest_mixture_of_other_formulas": [{"formula": "Bi2O2Se", "space_group": "I4/mmm", "share_of_atoms": 0.625, "formation_energy_eV_per_atom": -1.115, "structure_is_from": "the Materials Project"}, {"formula": "Bi2Se3", "space_group": "R-3m", "share_of_atoms": 0.312, "formation_energy_eV_per_atom": -0.439, "structure_is_from": "the Materials Project"}, {"formula": "Se", "share_of_atoms": 0.062}], "energy_above_that_mixture_meV_per_atom": 39}, "structure": {"cell": {"a": 4.017, "c": 44.73}, "sites": [["Bi", "4e", 0, 0, 0.0579], ["Bi", "4e", 0, 0, 0.2049], ["Bi", "4e", 0, 0, 0.3869], ["O", "8g", 0, 0.5, 0.0856], ["Se", "4e", 0, 0, 0.146], ["Se", "4e", 0, 0, 0.2825], ["Se", "4e", 0, 0, 0.4738]], "relaxed_in": "r²SCAN+rVV10", "before_relaxation": {"source": "a calculated one, made by putting other elements into a structure from the Materials Project or the Crystallography Open Database and relaxing it with the learned potential PET-OMat", "space_group": "I4/mmm", "cell": {"a": 4.058, "c": 45.628}, "sites": [["Bi", "4e", 0, 0, 0.058], ["Bi", "4e", 0, 0, 0.2043], ["Bi", "4e", 0, 0, 0.3871], ["O", "8g", 0, 0.5, 0.0853], ["Se", "4e", 0, 0, 0.1453], ["Se", "4e", 0, 0, 0.2824], ["Se", "4e", 0, 0, 0.474]]}}, "notes_on_the_results": {"notes": ["With a gap as narrow as this crystal's, r²SCAN+rVV10 can put the wrong valley lowest, as it does in Ge.", "Through its 4 O and 4 Se, Bi1 shares faces with 4 Bi, edges with 4 Bi, and corners with 4 Bi. Through its 6 Se, Bi2 shares edges with 8 Bi, and corners with 8 Bi (Bi–Se–Bi 117 to 158°). Through its 4 O and 4 Se, Bi3 shares faces with 4 Bi, edges with 4 Bi, and corners with 8 Bi.", "The strongest bonds, judged by their lengths, form layers, and the shortest contact between those is Bi–Se at 3.47 Å.", "The relaxed crystal is itself among the listed phases, one built by analogy with a form of Bi₃O₂S₃.", "No moments survive from a start with parallel spins.", "The band gap is indirect, from the zone-boundary point k = (0.5, 0, 0.5) to a point near k = (0.46, 0, 1). At their nearest, the two edges' k-points lie 0.10 Å⁻¹ apart. The least direct gap lies at a point near k = (0.46, 0, 0.99). Here k is in the reciprocal axes of the conventional cell."]}, "run_times": {"relaxation_and_ground_state": ["r²SCAN+rVV10 single point, 2 runs (16 atoms, 49 k-points): 12 s and 20 s (spin-polarised) on 4 vCPUs (AMD EPYC).", "r²SCAN+rVV10 relaxation, 2 runs (16 atoms): 6 s (121 k-points, 2 steps) and 11 s (49 k-points, 6 steps) on 16 vCPUs (AMD EPYC).", "r²SCAN+rVV10 single point with band energies, 6 runs (16 atoms, 81 k-points): from 6 s (bands at 20 k-points) to 9 s (bands at 40 k-points) on 16 vCPUs (AMD EPYC), summing to 46 s.", "r²SCAN+rVV10+SOC single point with band energies, 2 runs (16 atoms, 49 k-points): 21 s (bands at 10 k-points) and 31 s (with a search for the band edges over many further k-points) on 16 vCPUs (AMD EPYC).", "Together these used 33 vCPU-minutes."]}}